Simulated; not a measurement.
{"material": "amorphous Zn₅₈Ge₂₂In₁₄Sn₆ oxide", "nominal_atomic_percent": {"Ge": 9.36, "In": 5.96, "O": 57.45, "Sn": 2.55, "Zn": 24.68}, "how_its_cells_were_made": "The learned potential PET-MAD-S 1.6 cooled 6 melts of about 101 atoms (starting temperature 2900 to 3500 K) at 63 to 77 K/ps, with its pressure corrected to DFT's, to 45% of their starting temperature, and then to 300 K in a few ps. VASP, in r²SCAN+rVV10 without spin, then relaxed each glass's atoms and volume at 0 K. Springs kept the hot anions from pairing. So fast a quench leaves more disorder than a real glass has, and the composition may really crystallise or unmix.", "cell": "Number 2 of 6. One cell's values scatter about the glass's.", "atoms_in_the_cell": {"Ge": 10, "In": 6, "O": 58, "Sn": 2, "Zn": 25}, "structure": {"method": "A learned potential's quench, last relaxed in r²SCAN+rVV10 by our DFT code.", "cubic_cell_side_angstrom": 10.798, "positions_angstrom": {"Ge": [[5.39, 6.97, 8.93], [0.07, 0.17, 4.68], [7.25, 3.58, 9.06], [3.15, 9.4, 8.6], [6.77, 4.25, 3.56], [0.62, 4.42, 8.43], [9.5, 9.48, 9.69], [8.06, 7.11, 5.02], [1.99, 3.57, 5.91], [2.34, 6.76, 2.16]], "In": [[9.37, 5.93, 2.31], [8.35, 0.54, 7.2], [9.12, 9.58, 1.9], [4.75, 4.17, 0.56], [3.07, 1.38, 0.41], [5.86, 8.87, 6.3]], "O": [[2.01, 8.29, 3.16], [6.74, 10.16, 7.65], [6.76, 2.52, 2.85], [2.07, 10.69, 7.84], [9.8, 0.24, 8.9], [4.54, 1.64, 7.39], [8.59, 4.23, 3.35], [10.55, 9.37, 0.32], [8.67, 4.51, 8.87], [9.7, 6.79, 4.35], [7.4, 10.56, 2.53], [1.04, 3.34, 2.75], [10.22, 9.65, 3.69], [10.75, 2.8, 8.42], [3.93, 9.49, 6.91], [8.51, 7.62, 1.76], [2.63, 7.71, 0.71], [1.31, 7.46, 5.8], [4.86, 8.38, 4.48], [9.01, 1.44, 0.85], [10.25, 0.14, 6.3], [0.67, 6.11, 2.12], [2.12, 7.98, 8.74], [2.23, 4.25, 7.56], [9.68, 8.2, 8.53], [1.81, 10.58, 4.74], [6.12, 3.96, 5.15], [1.7, 0.22, 1.69], [9.68, 4.42, 0.9], [3.37, 3.8, 4.98], [6.73, 3.58, 10.76], [3.41, 6.18, 3.48], [5.76, 4.96, 2.26], [7.61, 1.54, 5.59], [4.4, 5.79, 9.77], [4.41, 10.54, 2.23], [3.89, 2.65, 1.94], [5.38, 6.91, 7.16], [7.52, 1.85, 8.73], [2.81, 5.07, 1.27], [7.03, 6.91, 9.52], [4.63, 0.85, 4.82], [5.9, 4.11, 8.04], [5.49, 0.51, 10.62], [8.0, 9.59, 10.63], [1.71, 1.88, 6.2], [5.62, 8.13, 1.55], [4.71, 8.58, 9.32], [8.09, 6.22, 6.52], [0.38, 4.12, 5.45], [7.63, 8.78, 5.14], [3.66, 2.96, 10.04], [0.94, 2.37, 0.2], [10.09, 1.44, 3.7], [6.96, 6.21, 3.99], [3.02, 10.24, 10.22], [10.69, 5.83, 7.68], [1.13, 5.17, 9.93]], "Sn": [[0.91, 4.27, 0.95], [3.23, 0.51, 6.21]], "Zn": [[4.99, 1.48, 2.98], [10.77, 5.93, 5.76], [0.41, 8.12, 4.2], [7.22, 0.6, 0.53], [8.16, 3.19, 1.27], [3.03, 3.98, 3.12], [1.64, 9.37, 0.57], [0.58, 1.06, 7.72], [5.29, 6.79, 2.99], [0.31, 1.52, 1.91], [9.98, 1.96, 10.04], [5.78, 2.15, 5.85], [10.27, 3.39, 3.94], [5.84, 9.45, 3.09], [6.33, 5.27, 6.53], [7.9, 1.15, 3.79], [7.13, 7.77, 0.42], [5.77, 0.69, 8.74], [0.61, 7.78, 7.64], [3.1, 7.65, 4.9], [8.69, 6.39, 8.42], [2.61, 6.5, 9.97], [2.77, 10.13, 3.08], [4.74, 9.54, 0.43], [4.07, 3.38, 8.27]]}}, "density": {"method": "The volume that VASP's r²SCAN+rVV10 gave after the learned potential's quench.", "known_error": "It was 4% from the measured density (root mean square) in 45 oxide glasses and dense films.", "g_per_cm3": 5.56}, "thermal_conductivity": {"method": "Calculated by the harmonic theory of Allen and Feldman, in r²SCAN+rVV10 without spin, by our plane-wave PAW DFT code. That relaxed the cell's atoms again at its volume, to 0.003 eV/Å, and found its force constants by perturbation theory, at 500 eV and Γ. They were interpolated to 4×4×4 wavevectors, with the long-ranged forces of the Born charges. A mode's diffusivity sums its couplings to the others by the heat flux, and we gave that sum's delta function a Gaussian's standard deviation of 0.97 meV, which is four spacings of the lower half of the modes. The modes have Bose–Einstein statistics, and the structure is frozen at every temperature. Anharmonicity, the long free paths of sound waves, any electrons' heat and a film's interfaces are left out.", "known_error": "It usually reads low, and it failed its check on films. For about 55 bulk oxide glasses at room temperature, it gave a median 0.8 of the measured value, and 0.65 to 1.1 for eight in ten. About a quarter of those were measured as diffusivities, which we multiplied by our own heat capacities. For 19 oxide and nitride films the median was 0.8 too, but that range was 0.5 to 1.6, and it predicted the changes between one laboratory's films no better than assuming none. In–Zn and In–Ga–Zn oxides read 0.45 to 0.75, and no oxide of Hf or Zr could be checked. Other temperatures are nearly unchecked, and the cold values can be much lower still, as Si₃N₄'s was at 100 K.", "at_300_k_w_per_m_k": 0.75, "along_x_y_and_z_at_300_k_w_per_m_k": [0.721, 0.725, 0.804], "by_temperature_w_per_m_k": {"100 K": 0.453, "150 K": 0.578, "200 K": 0.658, "250 K": 0.713, "300 K": 0.75, "400 K": 0.795, "500 K": 0.82, "600 K": 0.835}}, "dielectric_response": {"method": "Perturbation theory in r²SCAN+rVV10 by our DFT code, on a shifted 2×2×2 mesh, with the ions' part from the harmonic modes at Γ. One soft mode can dominate that part in a cell.", "known_error": "These weren't themselves checked against measurements. In 356 oxide cells both constants were a median 2% above those of a method in VASP, whose static constant erred by about 25% against measured oxides. That one was 1.6 to 1.8 times too high for five of nine films with much La or Zr, and only 0.4 to 0.6 of the four highest measured constants, those of Nb₂O₅, SrTa₂O₆, LaLuO₃ and a bismuth borate.", "electronic_dielectric_constant": 3.88, "static_dielectric_constant": 13.2, "mean_born_charges_e": {"Ge": 3.4, "In": 3.23, "O": -1.98, "Sn": 3.9, "Zn": 2.15}}, "run_times": ["r²SCAN+rVV10 relaxation, perturbation theory with a field and Allen–Feldman sums in our DFT code (101 atoms): 646 s on 16 vCPUs (AMD EPYC)."]}